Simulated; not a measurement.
{"material": "amorphous Al₇₈Ti₂₂ oxide", "nominal_atomic_percent": {"Al": 29.89, "O": 61.69, "Ti": 8.43}, "how_its_cells_were_made": "The learned potential PET-MAD-S 1.6 cooled 6 melts of about 100 atoms (starting temperature 2800 to 3800 K) at 62 to 84 K/ps, with its pressure corrected to DFT's, to 45% of their starting temperature, and then to 300 K in a few ps. VASP, in r²SCAN+rVV10 without spin, then relaxed each glass's atoms and volume at 0 K. Springs kept the hot anions from pairing. So fast a quench leaves more disorder than a real glass has, and the composition may really crystallise or unmix.", "cell": "Number 1 of 6. One cell's values scatter about the glass's.", "atoms_in_the_cell": {"Al": 30, "O": 61, "Ti": 8}, "structure": {"method": "A learned potential's quench, last relaxed in r²SCAN+rVV10 by our DFT code.", "cubic_cell_side_angstrom": 10.155, "positions_angstrom": {"Al": [[6.41, 9.3, 8.67], [4.87, 8.03, 1.45], [1.55, 1.28, 9.44], [8.43, 0.84, 9.91], [6.71, 2.68, 0.83], [3.25, 5.89, 0.07], [7.47, 7.83, 3.57], [1.74, 9.94, 4.96], [5.16, 0.99, 6.47], [2.66, 2.37, 6.55], [4.7, 0.96, 10.03], [1.64, 7.61, 6.51], [1.6, 4.58, 5.46], [8.26, 8.24, 0.47], [1.64, 8.35, 0.61], [9.59, 6.0, 7.18], [2.51, 7.16, 3.47], [9.92, 6.51, 2.38], [9.86, 3.33, 1.05], [6.64, 7.05, 5.99], [10.08, 0.29, 2.25], [1.48, 4.35, 8.78], [4.68, 6.97, 7.71], [6.7, 2.48, 4.03], [6.54, 0.07, 1.69], [2.99, 0.71, 2.05], [2.98, 9.66, 7.77], [3.36, 3.24, 0.63], [6.36, 5.15, 2.73], [9.92, 6.16, 9.82]], "O": [[4.05, 7.92, 3.07], [9.22, 0.14, 6.8], [8.07, 6.58, 9.81], [2.42, 1.3, 7.93], [1.35, 9.38, 6.74], [1.78, 3.81, 7.11], [5.84, 0.96, 4.82], [1.36, 1.52, 5.47], [2.93, 3.36, 5.0], [9.84, 5.12, 1.24], [3.73, 0.04, 6.12], [5.78, 6.46, 1.62], [6.59, 4.33, 8.61], [9.54, 6.07, 4.0], [3.4, 4.87, 1.59], [8.22, 9.33, 9.06], [8.49, 7.57, 2.19], [6.84, 6.25, 4.14], [4.62, 10.13, 1.47], [4.58, 2.58, 6.96], [1.77, 9.37, 9.18], [5.02, 2.66, 0.32], [10.02, 7.59, 7.75], [7.83, 8.42, 5.22], [4.8, 6.24, 9.31], [1.45, 9.98, 1.51], [10.06, 7.92, 0.2], [7.77, 3.95, 3.36], [8.3, 1.56, 4.66], [8.45, 2.55, 0.32], [9.85, 4.92, 8.52], [2.99, 1.39, 0.27], [2.98, 2.51, 2.36], [6.81, 4.41, 1.13], [5.26, 5.74, 6.53], [6.34, 9.09, 3.07], [6.61, 0.91, 10.06], [10.15, 2.14, 2.45], [1.57, 6.04, 9.61], [10.11, 3.77, 5.01], [2.41, 5.49, 4.04], [5.29, 3.89, 3.51], [4.63, 9.94, 8.69], [1.05, 3.02, 10.06], [6.39, 8.65, 0.44], [5.26, 8.15, 5.4], [0.17, 0.0, 3.95], [0.94, 6.03, 6.23], [6.66, 1.73, 2.37], [8.55, 10.06, 1.37], [1.3, 7.33, 2.22], [6.26, 7.79, 7.7], [3.33, 7.68, 0.58], [6.63, 0.32, 7.2], [2.03, 8.12, 4.84], [3.05, 0.14, 3.72], [3.18, 4.22, 9.33], [3.15, 7.74, 7.46], [10.03, 0.82, 9.27], [8.07, 5.89, 6.37], [6.9, 3.49, 5.69]], "Ti": [[10.09, 1.98, 4.41], [4.69, 9.33, 4.27], [8.48, 4.87, 4.74], [7.84, 0.07, 5.76], [5.81, 4.03, 7.01], [3.47, 3.99, 3.34], [6.49, 5.65, 9.97], [10.14, 9.36, 8.17]]}}, "density": {"method": "The volume that VASP's r²SCAN+rVV10 gave after the learned potential's quench.", "known_error": "It was 4% from the measured density (root mean square) in 45 oxide glasses and dense films.", "g_per_cm3": 3.44}, "thermal_conductivity": {"method": "Calculated by the harmonic theory of Allen and Feldman, in r²SCAN+rVV10 without spin, by our plane-wave PAW DFT code. That relaxed the cell's atoms again at its volume, to 0.003 eV/Å, and found its force constants by perturbation theory, at 500 eV and Γ. They were interpolated to 4×4×4 wavevectors, with the long-ranged forces of the Born charges. A mode's diffusivity sums its couplings to the others by the heat flux, and we gave that sum's delta function a Gaussian's standard deviation of 1.5 meV, which is four spacings of the lower half of the modes. The modes have Bose–Einstein statistics, and the structure is frozen at every temperature. Anharmonicity, the long free paths of sound waves, any electrons' heat and a film's interfaces are left out.", "known_error": "It usually reads low, and it failed its check on films. For about 55 bulk oxide glasses at room temperature, it gave a median 0.8 of the measured value, and 0.65 to 1.1 for eight in ten. About a quarter of those were measured as diffusivities, which we multiplied by our own heat capacities. For 19 oxide and nitride films the median was 0.8 too, but that range was 0.5 to 1.6, and it predicted the changes between one laboratory's films no better than assuming none. In–Zn and In–Ga–Zn oxides read 0.45 to 0.75, and no oxide of Hf or Zr could be checked. Other temperatures are nearly unchecked, and the cold values can be much lower still, as Si₃N₄'s was at 100 K.", "at_300_k_w_per_m_k": 1.52, "along_x_y_and_z_at_300_k_w_per_m_k": [1.5, 1.59, 1.46], "by_temperature_w_per_m_k": {"100 K": 0.564, "150 K": 0.906, "200 K": 1.17, "250 K": 1.37, "300 K": 1.52, "400 K": 1.71, "500 K": 1.81, "600 K": 1.88}}, "dielectric_response": {"method": "Perturbation theory in r²SCAN+rVV10 by our DFT code, on a shifted 2×2×2 mesh, with the ions' part from the harmonic modes at Γ. One soft mode can dominate that part in a cell.", "known_error": "These weren't themselves checked against measurements. In 356 oxide cells both constants were a median 2% above those of a method in VASP, whose static constant erred by about 25% against measured oxides. That one was 1.6 to 1.8 times too high for five of nine films with much La or Zr, and only 0.4 to 0.6 of the four highest measured constants, those of Nb₂O₅, SrTa₂O₆, LaLuO₃ and a bismuth borate.", "electronic_dielectric_constant": 3.41, "static_dielectric_constant": 12.6, "mean_born_charges_e": {"Al": 2.97, "O": -2.02, "Ti": 4.3}}, "run_times": ["r²SCAN+rVV10 relaxation, perturbation theory with a field and Allen–Feldman sums in our DFT code (99 atoms): 330 s on 16 vCPUs (AMD EPYC)."]}